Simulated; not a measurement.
{"formula": "Sc2PdO", "space_group": "C2/m", "property": "optical response and colour of a metal", "method": {"name": "r²SCAN", "program": "dft", "known_error": "In our tests on 21 metals, its reflectance near 633 nm missed the measured one by 4 percentage points in the median, but by 19 to 28 in copper, TiN and AuAl₂, and in an earlier test by 38 in VN."}, "notes": ["The spectrum is that of independent particles, without local fields or spin–orbit coupling. The free electrons' damping isn't calculated, but taken as 0.1 eV. The transitions between bands are smeared by 0.1 eV, and their lifetimes, which would smooth peaks and dips, are left out.", "A reflectance is a flat surface's at normal incidence, and the colour is that of its mirror reflection in daylight. They and ε are means over polarisations. The film is free-standing and has that mean ε, and the sunlight is AM1.5G. The sphere is far smaller than the wavelength, and a value for a range is a mean over photon energy. The dip is the lowest clear local minimum from 390 to 750 nm, and its place is only rough.", "The lowest plasmon is taken as the first energy at which ε₁ rises through zero with an ε₂ under 2, or under 5 if that zero is sharp. The strongest peak of energy loss can lie far higher. Over 8 eV ε₁ often grazes zero, so the plasmon can be many eV wide, and another zero could have counted. Its energy hasn't been tested against measurement."], "structure": {"cell": {"a": 13.271, "b": 3.352, "c": 6.511, "beta": 111.09}, "sites": [["Sc", "4i", 0.0194, 0, 0.2704], ["Sc", "4i", 0.2979, 0, 0.2711], ["Pd", "4i", 0.3828, 0, 0.9268], ["O", "4i", 0.1066, 0, 0.6029]], "relaxed_in": "r²SCAN", "starting_structure": "a calculated one from the Alexandria database"}, "values": {"unscreened_plasma_energy_of_free_electrons_eV": 2.81, "least_unscreened_plasma_energy_over_polarisations_eV": 1.97, "polarisation_of_plasmon_and_onset": "in the direction in which the crystal conducts best", "lowest_plasmon_eV": 10.04, "interband_onset_eV": null, "reflectance_percent": {"450 nm": 33, "550 nm": 38, "633 nm": 48, "650 nm": 49}, "permittivity_at_633_nm": {"ε1": -1.9, "ε2": 9.8}, "dip_in_reflectance": {"wavelength_nm": 420, "reflectance_percent": 27}, "interband_ε2": {"0.5 eV": 41, "0.75 eV": 26, "1 eV": 28, "1.25 eV": 19, "1.5 eV": 13, "2 eV": 9.2, "3 eV": 5.9, "5 eV": 6.2}, "plasmonic_quality_−ε1/ε2_at_633_nm": 0.19, "colour_CIELAB": {"L*": 69, "a*": 5, "b*": 9, "C*": 10}, "sunlight_absorbed_by_an_opaque_piece_percent": 51, "daylight_through_a_10_nm_film_percent": 48, "width_of_hyperbolic_range_eV": 0.0, "absorption_of_a_small_sphere_in_water_um2_per_um3": {"400 to 700 nm": 26, "700 to 1350 nm": 8.3}, "mean_interband_ε2_from_800_to_2500_nm": 24}, "ground_state": {"method": "r²SCAN", "program": "dft", "energy_above_hull_meV_per_atom": 102, "magnetic_order": "none"}, "notes_on_the_results": {"notes": ["The free electrons' plasma energy is 2.81 eV (3.5 along b, 2.8 at 4° from a and 2.0 nearly perpendicular to the ab plane). The plasmon is given for light polarised in the direction in which the crystal conducts best. That polarisation's ε₁ first rises through zero at 2.79 eV, but with an ε₂ of 4.7 that is too damped to count as a plasmon. With such a loss a zero counts only if its width is under a fifth of its energy, and this one's width is 1.29 eV. The lowest zero that is sharp, or has little loss, is the plasmon at 10.04 eV.", "For light polarised in the direction in which the crystal conducts best, the ε₂ of the transitions between bands is already over 1 at 0.3 eV, the lowest energy that is looked at, so no onset is given. A clear window, in which it stays under 1 just above the plasmon, is looked for only where the plasmon lies under 5 eV.", "At 633 nm, by axis, ε is −4.6 + 7.2i along b, −2.9 + 12i at 34° from c and 1.9 + 11i at 55° from a. Depending on the polarisation, the reflectance runs from 41 to 54%, a contrast of 14 points by the unrounded values.", "Between 0.5 and 5 eV, a small sphere of it in water absorbs with its most prominent peak at 2.76 eV, where its cross-section for each volume is 33 μm² per μm³ and ε is −0.22 + 4.9i for the polarisation that absorbs most. By 5 eV that cross-section has risen further, to 55. The sphere's plasmon needs ε₁ near −3.5 and a small ε₂.", "From 0.65 eV to 2.79 eV, ε₁ is negative for one polarisation and positive for another, and that is the widest of several such stretches. But to count as hyperbolic it has to be larger in size than ε₂ in both, and no such range is 0.05 eV wide. Within that stretch it comes nearest at 1.68 eV, where ε is −9.9 + 12i along b and 5.9 + 10i at 44° from c."]}, "run_times": {"this_property": ["r²SCAN single point with independent-particle optics (8 atoms, 525 k-points, 118 bands, k·p interpolation between the k-points): 1.7 min on 4 vCPUs (AMD EPYC)."]}}